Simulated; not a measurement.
{"formula": "HfZn2", "space_group": "Fd-3m", "property": "formation and cohesive energy", "units": {"formation energy": "eV per atom", "cohesive energy": "eV per atom"}, "notes": ["The measured volume is a single paper's, mostly at room temperature, and other papers' can differ from it by 1 or 2%.", "These energies are for 0 K, without zero-point motion, and without spin–orbit coupling unless their method names it.", "The starting structure is a measured one from the Crystallography Open Database, with 6 atoms in the primitive cell.", "Each ground state has the lowest of a few collinear magnetic orders, which needn't be the real crystal's.", "A method without structure_from relaxed the crystal itself. Its time sums all of its runs on this crystal, with any search of magnetic orders. A method with structure_from starts from that ground state, whose runs its time leaves out, and so does one with relaxed_again_from, which then relaxes the crystal by its own method. Runs on elements and free atoms, which many crystals share, are mostly left out too. Machines differ, so like runs' times can differ severalfold. K-points are counted before symmetry."], "notes_on_several_methods": [{"methods": ["r²SCAN", "r²SCAN+rVV10", "r²SCAN+rVV10, corrected for spin–orbit coupling", "r²SCAN, corrected for spin–orbit coupling"], "note": "In tests, the formation energies of hafnium's oxides and nitrides differed by up to 0.07 eV per atom between programs that used the same functional."}], "calculated": {"the local density approximation": [{"method": "LDA", "program": "our DFT code", "notes": ["Its PAW files were made for PBE, and in tests two programs' LDA formation energies typically differed by 0.01 eV per atom, and by 0.02 in oxides."], "values": {"formation energy": -0.257}, "volume_above_measured_percent": -7.1, "magnetic_order": "ferromagnetic, undecided", "vCPU_hours": 0.3, "longest_run": "Our DFT code, LDA single point (12 atoms, 216 k-points, spin-polarised, light settings): 57 s on 4 vCPUs (Intel Xeon)"}], "GGAs": [{"method": "AM05", "program": "VASP 6.6.1", "values": {"formation energy": -0.243}, "volume_above_measured_percent": -3.8, "magnetic_order": "ferromagnetic"}, {"method": "BLYP", "program": "our DFT code", "values": {"formation energy": -0.128}, "volume_above_measured_percent": 5.8, "magnetic_order": "ferromagnetic", "vCPU_hours": 0.8, "longest_run": "Our DFT code, BLYP single point (12 atoms, 216 k-points, spin-polarised, light settings): 59 s on 4 vCPUs (Intel Xeon)"}, {"method": "PBE", "program": "our DFT code", "values": {"formation energy": -0.216}, "volume_above_measured_percent": 1.2, "magnetic_order": "ferromagnetic", "vCPU_hours": 1.4, "longest_run": "Our DFT code, PBE single point (12 atoms, 216 k-points, spin-polarised, light settings): 98 s on 4 vCPUs (Intel Xeon)"}, {"method": "PBEsol", "program": "our DFT code", "values": {"formation energy": -0.244}, "volume_above_measured_percent": -3.5, "magnetic_order": "ferromagnetic", "vCPU_hours": 0.67, "longest_run": "Our DFT code, PBEsol single point (12 atoms, 512 k-points, spin-polarised): 77 s on 4 vCPUs (Intel Xeon)"}, {"method": "revPBE", "program": "our DFT code", "values": {"formation energy": -0.204}, "volume_above_measured_percent": 3.5, "magnetic_order": "ferromagnetic", "vCPU_hours": 1.4, "longest_run": "Our DFT code, revPBE single point (12 atoms, 216 k-points, spin-polarised, light settings): 1.7 min on 4 vCPUs (Intel Xeon)"}, {"method": "RPBE", "program": "our DFT code", "values": {"formation energy": -0.199}, "volume_above_measured_percent": 4.4, "magnetic_order": "ferromagnetic", "vCPU_hours": 1.5, "longest_run": "Our DFT code, RPBE single point (12 atoms, 216 k-points, spin-polarised, light settings): 93 s on 4 vCPUs (Intel Xeon)"}], "GGAs with dispersion forces": [{"method": "BEEF-vdW", "program": "VASP 6.6.1", "values": {"formation energy": -0.192}, "volume_above_measured_percent": 2.2, "magnetic_order": "ferromagnetic"}, {"method": "optB86b-vdW", "program": "VASP 6.6.1", "values": {"formation energy": -0.226}, "volume_above_measured_percent": -1.8, "magnetic_order": "ferromagnetic"}, {"method": "optB88-vdW", "program": "VASP 6.6.1", "values": {"formation energy": -0.2}, "volume_above_measured_percent": -0.1, "magnetic_order": "ferromagnetic"}, {"method": "PBE+D3", "program": "our DFT code", "values": {"formation energy": -0.242}, "volume_above_measured_percent": -2.8, "magnetic_order": "ferromagnetic", "vCPU_hours": 1.0, "longest_run": "Our DFT code, PBE+D3 single point (12 atoms, 216 k-points, spin-polarised, light settings): 3.0 min on 4 vCPUs (Intel Xeon)"}, {"method": "rev-vdW-DF2", "program": "VASP 6.6.1", "values": {"formation energy": -0.219}, "volume_above_measured_percent": -1.4, "magnetic_order": "ferromagnetic"}, {"method": "revPBE+D3", "program": "our DFT code", "values": {"formation energy": -0.246}, "volume_above_measured_percent": -4.1, "magnetic_order": "ferromagnetic", "vCPU_hours": 1.8, "longest_run": "Our DFT code, revPBE+D3 relaxation (24 atoms, 108 k-points, spin-polarised, 6 steps): 2.7 min on 16 vCPUs (AMD EPYC)"}, {"method": "rVV10", "program": "VASP 6.6.1", "values": {"formation energy": -0.199}, "volume_above_measured_percent": 2.1, "magnetic_order": "ferromagnetic"}, {"method": "vdW-DF-cx", "program": "VASP 6.6.1", "values": {"formation energy": -0.239}, "volume_above_measured_percent": -3.2, "magnetic_order": "ferromagnetic"}, {"method": "vdW-DF2", "program": "VASP 6.6.1", "values": {"formation energy": -0.09}, "volume_above_measured_percent": 8.3, "magnetic_order": "ferromagnetic"}, {"method": "vdW-DF3-opt2", "program": "VASP 6.6.1", "values": {"formation energy": -0.222}, "volume_above_measured_percent": -1.8, "magnetic_order": "ferromagnetic"}], "meta-GGAs": [{"method": "LAK", "program": "VASP 6.6.1", "values": {"formation energy": -0.28}, "volume_above_measured_percent": 3.3, "magnetic_order": "ferromagnetic"}, {"method": "MS2", "program": "VASP 6.6.1", "notes": ["In our tests on magnetic metals, MS2's runs in VASP on one structure settled in states up to 0.17 eV per atom apart."], "values": {"formation energy": -0.254}, "volume_above_measured_percent": -4.4, "magnetic_order": "ferromagnetic"}, {"method": "revTPSS", "program": "VASP 6.6.1", "notes": ["In our tests this functional took one or more elements, which it isn't run on, to energies that seem too low by over 0.1 eV per atom. A compound could do the same."], "values": {"formation energy": -0.262}, "volume_above_measured_percent": -3.9, "magnetic_order": "ferromagnetic"}, {"method": "r²SCAN", "program": "our DFT code", "values": {"formation energy": -0.288, "cohesive energy": 3.39}, "volume_above_measured_percent": -1.4, "magnetic_order": "ferromagnetic", "vCPU_hours": 1.9, "longest_run": "Our DFT code, r²SCAN relaxation (24 atoms, 108 k-points, spin-polarised, 6 steps): 2.8 min on 16 vCPUs (AMD EPYC)"}, {"method": "r²SCAN", "program": "VASP 6.6.1", "values": {"formation energy": -0.291, "cohesive energy": 3.41}, "volume_above_measured_percent": -1.5, "magnetic_order": "ferromagnetic"}, {"method": "r²SCAN+D3", "program": "our DFT code", "values": {"formation energy": -0.298}, "volume_above_measured_percent": -3.1, "magnetic_order": "ferromagnetic", "vCPU_hours": 2.1, "longest_run": "Our DFT code, r²SCAN+D3 relaxation (24 atoms, 108 k-points, spin-polarised, 6 steps): 3.7 min on 16 vCPUs (AMD EPYC)"}, {"method": "r²SCAN+D4", "program": "our DFT code", "values": {"formation energy": -0.285}, "volume_above_measured_percent": -2.1, "magnetic_order": "ferromagnetic", "vCPU_hours": 1.9, "longest_run": "Our DFT code, r²SCAN+D4 relaxation (24 atoms, 108 k-points, spin-polarised, 6 steps): 3.0 min on 16 vCPUs (AMD EPYC)"}, {"method": "r²SCAN+rVV10", "program": "our DFT code", "values": {"formation energy": -0.296, "cohesive energy": 3.65}, "volume_above_measured_percent": -2.6, "magnetic_order": "ferromagnetic", "vCPU_hours": 2.3, "longest_run": "Our DFT code, r²SCAN+rVV10 relaxation (24 atoms, 108 k-points, spin-polarised, 6 steps): 2.6 min on 16 vCPUs (AMD EPYC)"}, {"method": "r²SCAN+rVV10, corrected for spin–orbit coupling", "program": "our DFT code", "structure_from": "r²SCAN+rVV10", "spin_orbit_shift_from": {"formation energy": "r²SCAN+rVV10+SOC in our DFT code"}, "values": {"formation energy": -0.295}, "vCPU_hours": 0.34, "longest_run": "Our DFT code, r²SCAN+rVV10+SOC single point with density of states (6 atoms, 6×6×6 k-mesh, 12×12×12 k-mesh for the density of states): 76 s on 16 vCPUs (Intel Xeon)"}, {"method": "r²SCAN, corrected for spin–orbit coupling", "program": "our DFT code", "structure_from": "r²SCAN", "spin_orbit_shift_from": {"formation energy": "r²SCAN+SOC in our DFT code"}, "values": {"formation energy": -0.286}, "vCPU_hours": 0.16, "longest_run": "Our DFT code, r²SCAN+SOC single point with density of states (6 atoms, 6×6×6 k-mesh, 12×12×12 k-mesh for the density of states): 35 s on 16 vCPUs (AMD EPYC)"}], "hybrid functionals": [{"method": "B3LYP", "program": "our DFT code", "values": {"formation energy": -0.16}, "volume_above_measured_percent": 4.3, "magnetic_order": "ferromagnetic, undecided", "vCPU_hours": 8.2, "longest_run": "Our DFT code, B3LYP relaxation (12 atoms, 64 k-points, spin-polarised, 6 steps): 15 min on 16 vCPUs (Intel Xeon)"}, {"method": "HSE06", "program": "our DFT code", "values": {"formation energy": -0.233}, "volume_above_measured_percent": 1.8, "magnetic_order": "ferromagnetic", "vCPU_hours": 7.3, "longest_run": "Our DFT code, HSE06 relaxation (12 atoms, 64 k-points, spin-polarised, 5 steps): 12 min on 16 vCPUs (Intel Xeon)"}, {"method": "HSE06+D3", "program": "our DFT code", "values": {"formation energy": -0.275}, "volume_above_measured_percent": -3.7, "magnetic_order": "ferromagnetic", "vCPU_hours": 6.7, "longest_run": "Our DFT code, HSE06+D3 relaxation (12 atoms, 64 k-points, spin-polarised, 5 steps): 8.2 min on 16 vCPUs (AMD EPYC)"}, {"method": "HSEsol", "program": "our DFT code", "values": {"formation energy": -0.249}, "volume_above_measured_percent": -1.8, "magnetic_order": "ferromagnetic", "vCPU_hours": 6.3, "longest_run": "Our DFT code, HSEsol relaxation (12 atoms, 64 k-points, spin-polarised, 6 steps): 9.7 min on 16 vCPUs (AMD EPYC)"}, {"method": "PBE0", "program": "our DFT code", "values": {"formation energy": -0.234}, "volume_above_measured_percent": 1.1, "magnetic_order": "ferromagnetic, undecided", "vCPU_hours": 7.3, "longest_run": "Our DFT code, PBE0 relaxation (12 atoms, 64 k-points, spin-polarised, 5 steps): 13 min on 16 vCPUs (AMD EPYC)"}, {"method": "r²SCAN0", "program": "our DFT code", "values": {"formation energy": -0.303}, "volume_above_measured_percent": -0.1, "magnetic_order": "ferromagnetic", "vCPU_hours": 9.9, "longest_run": "Our DFT code, r²SCAN0 relaxation (12 atoms, 64 k-points, spin-polarised, 5 steps): 18 min on 16 vCPUs (AMD EPYC)"}, {"method": "r²SCANh", "program": "our DFT code", "values": {"formation energy": -0.293}, "volume_above_measured_percent": -0.7, "magnetic_order": "ferromagnetic, undecided", "vCPU_hours": 5.3, "longest_run": "Our DFT code, r²SCANh relaxation (12 atoms, 64 k-points, spin-polarised, 4 steps): 5.1 min on 16 vCPUs (AMD EPYC)"}, {"method": "HSE06, corrected for spin–orbit coupling", "program": "our DFT code", "structure_from": "HSE06", "spin_orbit_shift_from": {"formation energy": "r²SCAN+SOC in our DFT code"}, "values": {"formation energy": -0.231}, "vCPU_hours": 0.16, "longest_run": "Our DFT code, r²SCAN+SOC single point with density of states (6 atoms, 6×6×6 k-mesh, 12×12×12 k-mesh for the density of states): 37 s on 16 vCPUs (AMD EPYC)"}]}, "without_a_value": [{"methods": ["SCAN in VASP", "OFR2 in VASP"], "why": "It gave no result. The electrons settled in another state when the bands were calculated."}]}